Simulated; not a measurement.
{"formula": "MgSO4·5H2O", "space_group": "P-1", "property": "Seebeck coefficient against doping and temperature", "of": {"carriers": "electrons"}, "method": {"name": "Boltzmann equation at a constant relaxation time, on r²SCAN's bands with spin–orbit coupling and without rVV10", "program": "The DFT code and BoltzTraP2 26.3.1", "known_error": "In our only tests with gaps over 1 eV in r²SCAN, on three oxides and TiCoSb, whose gaps reach 2.2 eV, it fell short of all 14 measured coefficients, typically by a third. Our checks add no k-points between the lines that a note describes, so a value can occasionally be off by several times what they show, above all where many bands cross near an edge, as in a supercell."}, "notes": ["Each mass is that of one parabolic band with as many electrons and the same conductivity or Seebeck coefficient.", "The values without an axis are for grains of all orientations side by side. In so low a symmetry the axes are the conductivity's principal ones, which are found anew at each doping and temperature.", "While one sign of carrier conducts, the coefficient depends on how the relaxation time changes with energy, and not on its length. The second set of values has scattering in proportion to the density of states, which in doped crystals missed measurements by more, nearly always falling short, and sometimes had the wrong sign.", "The highest power factor is sought among the dopings of 10¹⁷ to 10²¹ per cm³ that give the coefficient the carriers' own sign, and leave the Fermi level within 0.5 eV of the gap.", "Doping only moves the Fermi level in the static crystal's bands, which is crude at 10²¹ per cm³. Phonon drag and polarons are left out, and whether the crystal can be so doped or so heated isn't calculated.", "The remaining notes are on the crystal's structure and ground state.", "The gap in r²SCAN+rVV10 is typically 20 to 30% too narrow, by our tests."], "caution": "Some of these results are doubtful; see the notes after them.", "values": {"net_doping_per_cm3": [1e+18, 1e+19, 1e+20, 1e+21], "seebeck_coefficient_microvolt_per_K": {"300 K": [-408, -217, -70, null], "600 K": [-498, -302, -127, null], "900 K": [-551, -354, -169, null]}, "seebeck_coefficient_with_scattering_by_density_of_states_microvolt_per_K": {"300 K": [-364, -177, -47, null], "600 K": [-452, -258, -92, null], "900 K": [-504, -307, -128, null]}, "seebeck_coefficient_by_axis_microvolt_per_K": {"best conducting": {"300 K": [-408, -217, -71, null], "600 K": [-498, -302, -127, null], "900 K": [-552, -355, -170, null]}, "second": {"300 K": [-408, -217, -70, null], "600 K": [-498, -302, -127, null], "900 K": [-551, -354, -169, null]}, "third": {"300 K": [-408, -217, -70, null], "600 K": [-498, -302, -127, null], "900 K": [-551, -354, -168, null]}}, "conductivity_over_relaxation_time_1e18_per_ohm_m_s": {"300 K": [0.054, 0.54, 5.2, null], "600 K": [0.053, 0.53, 5.2, null], "900 K": [0.052, 0.52, 5.1, null]}, "conductivity_over_relaxation_time_by_axis_1e18_per_ohm_m_s": {"best conducting": {"300 K": [0.056, 0.55, 5.4, null], "600 K": [0.055, 0.54, 5.3, null], "900 K": [0.054, 0.53, 5.3, null]}, "second": {"300 K": [0.054, 0.54, 5.3, null], "600 K": [0.053, 0.53, 5.2, null], "900 K": [0.052, 0.52, 5.1, null]}, "third": {"300 K": [0.052, 0.52, 5.0, null], "600 K": [0.051, 0.51, 5.0, null], "900 K": [0.05, 0.5, 4.9, null]}}, "fermi_level_above_the_conduction_band_bottom_eV": {"300 K": [-0.06, 0.01, 0.15, null], "600 K": [-0.17, -0.04, 0.13, null], "900 K": [-0.3, -0.12, 0.11, null]}, "conductivity_mass_in_electron_masses": {"300 K": [0.52, 0.52, 0.54, null], "600 K": [0.53, 0.53, 0.54, null], "900 K": [0.54, 0.54, 0.55, null]}, "seebeck_mass_in_electron_masses": {"300 K": [0.51, 0.52, 0.52, null], "600 K": [0.52, 0.52, 0.52, null], "900 K": [0.52, 0.52, 0.52, null]}, "highest_power_factor_over_relaxation_time_1e10_W_per_m_K2_s": {"300 K": 3.0, "600 K": 8.4, "900 K": 15}, "doping_at_that_power_factor_per_cm3": {"300 K": 3e+19, "600 K": 9e+19, "900 K": 2e+20}, "seebeck_coefficient_at_that_power_factor_microvolt_per_K": {"300 K": -131, "600 K": -132, "900 K": -135}, "gap_of_these_bands_eV": 6.16}, "structure": {"cell": {"a": 6.019, "b": 6.198, "c": 10.291, "alpha": 75.87, "beta": 81.72, "gamma": 70.39}, "sites": [["Mg", "1a", 0, 0, 0], ["Mg", "1g", 0, 0.5, 0.5], ["H", "2i", 0.097, 0.32, 0.1013], ["H", "2i", 0.1208, 0.1528, 0.708], ["H", "2i", 0.179, 0.6276, 0.8784], ["H", "2i", 0.2205, 0.7988, 0.51], ["H", "2i", 0.2647, 0.6067, 0.6446], ["H", "2i", 0.275, 0.1235, 0.3645], ["H", "2i", 0.2583, 0.9388, 0.2911], ["H", "2i", 0.3607, 0.1472, 0.6264], ["H", "2i", 0.3649, 0.1683, 0.8716], ["H", "2i", 0.4453, 0.8915, 0.8905], ["S", "2i", 0.344, 0.5342, 0.2103], ["O", "2i", 0.0321, 0.7381, 0.9069], ["O", "2i", 0.1535, 0.6884, 0.5751], ["O", "2i", 0.1743, 0.7723, 0.1686], ["O", "2i", 0.1896, 0.1931, 0.6179], ["O", "2i", 0.2751, 0.4346, 0.3503], ["O", "2i", 0.3123, 0.0302, 0.9029], ["O", "2i", 0.3327, 0.9568, 0.3639], ["O", "2i", 0.3454, 0.381, 0.1208], ["O", "2i", 0.4166, 0.4437, 0.7946]], "relaxed_in": "r²SCAN+rVV10", "starting_structure": "a measured one from the Crystallography Open Database"}, "ground_state": {"method": "r²SCAN+rVV10", "program": "dft", "energy_above_hull_meV_per_atom": 0, "magnetic_order": "none"}, "notes_on_the_results": {"notes": ["The bands have a gap of 6.16 eV, against a gap of 6.16 eV without spin–orbit coupling.", "Within 0.3 eV of their bottom, the conduction bands have minima at Γ (one valley).", "The sums count the calculated bands' states within 1.2 eV of the band edges, with BoltzTraP2's limit on the Fermi function's argument (fd._FD_XMAX) set to 60. For the second set, our script finds the mean squared velocity at each energy in bins of 0.005 meV, on up to eight randomly shifted k-meshes.", "BoltzTraP2 interpolated the bands from 578 k-points that symmetry leaves distinct, and misses further points near the edges by about 1 meV. The crystal's lattice planes lie up to 10.0 Å apart, so each k-point near a band edge was put on a line of 12 across the zone, at right angles to those planes. As a check, the sums were repeated with lines of half as many, and with a Fourier series that is smoother from one line to the next, each time with other random shifts. That changes the given tables of Seebeck coefficients and conductivities by 4% or less, with a coefficient's size taken as at least 86 μV/K and at most 500.", "A null Seebeck coefficient at one doping is where the Fermi level would lie over 0.5 eV beyond the gap, which wasn't calculated.", "The remaining notes are on the crystal's structure and ground state.", "Learned potentials relaxed some other structures of this formula and put them higher, and DFT didn't calculate them, so one may still be lower."]}, "run_times": {"this_property": ["r²SCAN single point, 2 runs (42 atoms): 7 s (32 k-points) and 14 s (126 k-points) on 16 vCPUs (AMD EPYC).", "r²SCAN single point with band energies, 2 runs (42 atoms, 32 k-points): 10 s (bands at 30 k-points) and 19 s (bands at 115 k-points) on 16 vCPUs (AMD EPYC).", "r²SCAN+SOC single point with band energies, 3 runs (42 atoms, 32 k-points): from 57 s (bands at 43 k-points) to 1.9 min (bands at 102 k-points) on 16 vCPUs (Intel Xeon), summing to 4.0 min.", "r²SCAN+SOC single point with band energies, 2 runs (42 atoms, 32 k-points): 3.4 min (bands at 207 k-points) and 5.4 min (bands at 208 k-points) on 16 vCPUs (Intel Xeon).", "BoltzTraP2, band interpolation and Boltzmann transport, 3 runs (42 atoms, 15 bands): from 27 s (578 irreducible k-points) to 29 s (377 irreducible k-points) on 4 vCPUs (AMD EPYC), summing to 84 s.", "BoltzTraP2, band interpolation and search for valleys (42 atoms, 15 bands, 169 irreducible k-points): 3 s on 4 vCPUs (AMD EPYC).", "Together these used 3.7 vCPU-hours."]}}